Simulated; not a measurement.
{"formula": "SrYZn4", "space_group": "P6/mmm", "property": "orbital make-up of the electronic states", "method": {"name": "r²SCAN, with Löwdin's projections of the states", "program": "our DFT code", "known_error": "In our tests on 61 crystals, our DFT code and VASP agreed within 0.05 eV on a centre and 1 point on a share nine times in ten, but another choice of orbitals often changes a share by 10 to 60% of itself, and typically moves a centre by 0.1 eV, or by 0.3 for an early metal's d and 0.7 for a metal's p."}, "notes": ["Our DFT code projects the states on free atoms' orbitals, made orthogonal by Löwdin's method, and our own script averages over energy, so counts and shares are approximate.", "A shell's centre is the mean energy of the middle 80% of its filled states, over all its element's atoms, and its marks are the means around their 10% and 90% points. Its count includes its share of the bonds, so a formally empty shell has one too.", "In our tests against measurement (in arXiv:1505.05245 and arXiv:2007.11150), r²SCAN put the d states of Zn and Cd 1.6 to 3.2 eV too high.", "Energies are from the Fermi level, and states are counted down to −17 eV. A shell may have gaps between its marks, so its centre is a mean and needn't be a level. Weight in a distant band can pull a mark far out, and the centre too.", "Densities of states are of both spins, and are converged to about 5%, except beside narrow peaks and in dips. Those at the Fermi level are averaged over about 0.1 eV, so beside a steep edge they take in its tail.", "The empty d shell of Sr is projected on for the shares, and not for the counts.", "The d shells of Sr and Y are wide enough to take in part of the neighbours' states, so their weight in the filled states and at the Fermi level can be too high."], "caution": "Some of these results are doubtful; see the notes after them.", "values": {"filled_shells": {"Y 4d": {"electrons_per_atom": 3.0, "centre_eV": -1.83, "lower_mark_eV": -5.4, "upper_mark_eV": -0.2}, "Zn 3d": {"electrons_per_atom": 10.0, "centre_eV": -7.14, "lower_mark_eV": -7.5, "upper_mark_eV": -6.8}}, "states_at_the_fermi_level_per_eV_per_atom": 0.52, "mean_states_per_eV_per_atom_in_ranges_from_the_fermi_level": {"−1.5 to 0 eV": 0.55, "−0.3 to 0 eV": 0.79, "0 to 0.3 eV": 0.43, "0 to 1.5 eV": 0.43}, "shares_at_the_fermi_level_percent": {"Y 4d": 31, "Sr 4d": 22, "Zn 3d": 1, "the rest": 46}, "states_at_the_fermi_level_per_eV_per_atom_of_its_element": {"Sr 4d": 0.68, "Y 4d": 0.98, "Zn 3d": 0.006}}, "structure": {"cell": {"a": 4.535, "c": 7.534}, "sites": [["Sr", "1a", 0, 0, 0], ["Y", "1b", 0, 0, 0.5], ["Zn", "4h", "1/3", "2/3", 0.3033]], "relaxed_in": "r²SCAN", "starting_structure": "a guess, made by putting other elements into another crystal's structure, and relaxing or resizing it with learned potentials"}, "ground_state": {"method": "r²SCAN", "program": "our DFT code", "energy_above_hull_meV_per_atom": 0, "magnetic_order": "none"}, "notes_on_the_results": {"notes": ["Within 1.5 eV of the Fermi level the density of states, per eV and atom and averaged over about 0.1 eV, is highest (0.96) at −0.25 eV. It stays above half of that from −0.88 to +0.08 eV. Within 1.5 eV of the Fermi level it is lowest (0.27) at the lower end of that range.", "The rest of the states lies in shells that aren't named, such as most elements' outer s, or in no orbital, as between the atoms. At the Fermi level it is so large that the named shells are a poor description. Most metals' empty p shells aren't projected on, so their neighbours' counts and shares take in part of that weight."]}, "run_times": {"this_property": ["Our DFT code, r²SCAN single point with density of states, 2 runs (6 atoms, 405 k-points, 2,601-point k-mesh for the density of states): 20 to 24 s each on 4 vCPUs (AMD EPYC).", "Of these, the runs added for the analysis of the shells (methods run: r²SCAN) used 80 vCPU-seconds.", "Of these, the runs added for the analysis of the Fermi level (methods run: r²SCAN) used 96 vCPU-seconds.", "A calculation may also rest on runs that weren't added for it."]}}